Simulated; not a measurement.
{"formula": "Li3ScAs2", "space_group": "P-3m1", "property": "band gap", "method": {"name": "HSE06, without phonons or spin–orbit coupling, but for the values that name the coupling", "program": "dft", "known_error": "In our tests on 27 semiconductors to which it gave under 1 eV, HSE06 missed the measured gap by 0.2 eV on average."}, "notes": ["The change that spin–orbit coupling makes to the gap is from HSE06 made self-consistent with it."], "caution": "The crystal's structure or ground state is in some doubt; see the notes after the results.", "structure": {"cell": {"a": 4.125, "c": 6.494}, "sites": [["Li", "1a", 0, 0, 0], ["Li", "2d", "1/3", "2/3", 0.1561], ["Sc", "1b", 0, 0, 0.5], ["As", "2d", "1/3", "2/3", 0.7394]], "relaxed_in": "r²SCAN", "starting_structure": "a calculated one, made by putting other elements into a structure from the Materials Project or the Crystallography Open Database and relaxing it with the learned potential PET-OMat"}, "values": {"band_gap_eV": 0.27, "gap_type": "indirect", "valence_top_at": "Γ", "conduction_bottom_at": "L", "least_direct_gap_eV": 1.35, "least_direct_gap_at": "Γ", "band_gap_with_spin_orbit_eV": 0.24, "least_direct_gap_with_spin_orbit_eV": 1.3}, "ground_state": {"method": "r²SCAN", "program": "dft", "energy_above_hull_meV_per_atom": 25, "band_gap_eV": 0.0, "magnetic_order": "none"}, "notes_on_the_results": {"notes": ["The remaining notes are on the crystal's structure and ground state.", "The ground state's bands, in r²SCAN, touch or overlap only slightly, and that functional can close a real gap."]}, "run_times": {"this_property": ["HSE06 single point with band energies (6 atoms, 240 k-points, bands at 1 k-point): 13 s on 16 vCPUs (Intel Xeon).", "r²SCAN+SOC single point with band energies (6 atoms, 320 k-points, with a search for the band edges over many further k-points): 6 s on 16 vCPUs (Intel Xeon).", "HSE06+SOC single point with band energies (6 atoms, 240 k-points, bands at 1 k-point): 2.1 min on 16 vCPUs (Intel Xeon).", "Together these used 39 vCPU-minutes."]}}